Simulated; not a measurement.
{"formula": "Gd3Fe4CmO12", "space_group": "Pm", "property": "Mössbauer parameters", "of": {"nucleus": "155Gd"}, "method": {"name": "r²SCAN", "program": "dft", "known_error": "In our tests its isomer shifts missed 17 measured ones by 0.02 mm/s on average, of a range of 0.7."}, "notes": ["The parameters are for atoms at rest. Velocities are for the γ ray of 86.5 keV. They are calculated without the U, on the structure and in the magnetic order that r²SCAN+U gave. The coupling is eQVzz, for the ground level's tabulated quadrupole moment Q of +1270 mb (Stone, IAEA, INDC(NDS)-0833, 2021). A site's number counts its element's sites in the structure's order.", "The isomer shift is against a source in SmPd₃, from the density at the nucleus by a straight line that is fitted to the measured shifts of 17 sites. Thirteen of those sites are in closely related silicides, and none is in an oxide. In our tests on three metals, Vzz was 0.4 to 1.6 times the measured one.", "Spin–orbit coupling is left out, which can move the gradients at and beside Gd and Cm. In our tests it moved some heavy elements' by next to nothing, and Bi's in Bi₂Se₃ by over half.", "The gradients are those of the magnetic state, whose order, uneven filling of the orbitals or slight distortion can give a site a gradient or an asymmetry that the structure's symmetry forbids.", "The remaining notes are on the crystal's structure and ground state.", "Nearly all the compounds of Cm from which the hull is built are copies of like elements' compounds, so a missing competing phase is likelier than usual.", "In our tests on oxides, the gap in r²SCAN with a U missed measured ones by 0.5 eV on average, and was about as often too wide as too narrow.", "With spin–orbit coupling a gap in r²SCAN+U is usually too narrow, so it needn't be nearer the real one than the gap without.", "r²SCAN+U can choose the wrong magnetic order, or give one to a crystal that really has none."], "caution": "The crystal's structure or ground state is in some doubt; see the notes after the results.", "structure": {"cell": {"a": 5.366, "b": 7.704, "c": 5.622, "beta": 89.95}, "sites": [["Gd", "1a", 0, 0, 0], ["Gd", "1a", 0.4674, 0, 0.5018], ["Gd", "1b", 0.5, 0.5, 0.6269], ["Fe", "2c", 0.4835, 0.2486, 0.064], ["Fe", "2c", 0.9832, 0.249, 0.5634], ["Cm", "1b", 0.9675, 0.5, 0.1238], ["O", "1a", 0.5879, 0, 0.0999], ["O", "1a", 0.8801, 0, 0.5979], ["O", "1b", 0.0867, 0.5, 0.5356], ["O", "1b", 0.3877, 0.5, 0.03], ["O", "2c", 0.1811, 0.1951, 0.2635], ["O", "2c", 0.2845, 0.1953, 0.7646], ["O", "2c", 0.679, 0.3023, 0.3667], ["O", "2c", 0.7835, 0.3003, 0.8622]], "relaxed_in": "r²SCAN+U (U = 2.5 eV on Fe)", "starting_structure": "a guess, made by putting other elements into another crystal's structure, with its cell estimated from like compounds, by learned potentials and a fit to DFT's volumes"}, "values": {"sites": {"Gd1": {"isomer_shift_mm_per_s": 0.55, "quadrupole_coupling_mm_per_s": -5.98, "Vzz_1e21_V_per_m2": -13.6, "asymmetry": 0.29, "Vzz_axis": "at 69° to its shortest bond (to O)"}, "Gd2": {"isomer_shift_mm_per_s": 0.55, "quadrupole_coupling_mm_per_s": -6.22, "Vzz_1e21_V_per_m2": -14.1, "asymmetry": 0.19, "Vzz_axis": "at 67° to its shortest bond (to O)"}, "Gd3": {"isomer_shift_mm_per_s": 0.55, "quadrupole_coupling_mm_per_s": -6.32, "Vzz_1e21_V_per_m2": -14.4, "asymmetry": 0.15, "Vzz_axis": "at 67° to its shortest bond (to O)"}}, "mean_isomer_shift_mm_per_s": 0.55}, "ground_state": {"method": "r²SCAN+U", "program": "dft", "energy_above_hull_meV_per_atom": 1, "magnetic_order": "ferrimagnetic", "kind_of_order_is_decided_in_this_method": false}, "notes_on_the_results": {"notes": ["No hyperfine field is given, since in our tests at Eu and Gd its contact part was 3 to 8 times the whole measured field.", "The remaining notes are on the crystal's structure and ground state.", "The magnetic order is undecided, since the lowest states are too close to rank with confidence."]}, "run_times": {"this_property": ["r²SCAN single point, 2 runs (20 atoms, spin-polarised): 23 s (36 k-points) and 61 s (168 k-points) on 16 vCPUs (AMD EPYC).", "r²SCAN single point with electric field gradients (20 atoms, 168 k-points, spin-polarised): 57 s on 16 vCPUs (AMD EPYC).", "Together these used 38 vCPU-minutes."]}}